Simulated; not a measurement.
{"formula": "EuSn(PO4)2", "space_group": "C2/m", "property": "electric field gradients and quadrupole couplings", "method": {"name": "r²SCAN", "program": "dft", "known_error": "In our tests on 74 crystals, none a known magnet or with a U, 83 quadrupole couplings lay typically 10% from the measured ones, but small ones can be far off, and in four salts with nearly degenerate d orbitals Fe's Mössbauer splittings were mostly 1.6 to 3 times too large."}, "notes": ["The gradients are for atoms at rest. Vzz is the tensor's principal value of largest size. A coupling is the size of eQVzz/h, for the isotope's tabulated quadrupole moment Q (Stone, IAEA, INDC(NDS)-0833, 2021). A site's number counts its element's sites in the structure's order.", "Spin–orbit coupling is left out, which can move the gradients at and beside Eu and Sn. In our tests it moved some heavy elements' by next to nothing, and Bi's in Bi₂Se₃ by over half.", "We haven't compared a gradient at Eu with measurement, so the known error doesn't cover it.", "The gradients are those of the magnetic state, whose order, uneven filling of the orbitals or slight distortion can give a site a gradient or an asymmetry that the structure's symmetry forbids. Where it makes a site's atoms differ, the largest is given. An NQR line leaves out the hyperfine field of that order, which would split it.", "The remaining notes are on the crystal's structure and ground state.", "r²SCAN can make the volume of a compound of divalent Eu 5% too small.", "r²SCAN can choose the wrong magnetic order in a metal."], "caution": "Some of these results are doubtful; see the notes after them.", "values": {"sites": {"Eu": {"Vzz_1e21_V_per_m2": -17.9, "asymmetry": 0.4, "isotope": "151Eu", "quadrupole_coupling_size_MHz": 391, "highest_NQR_line_MHz": 114}, "Sn": {"Vzz_1e21_V_per_m2": -5.31, "asymmetry": 0.22}, "P": {"Vzz_1e21_V_per_m2": -3.13, "asymmetry": 0.01}, "O1": {"Vzz_1e21_V_per_m2": 11.8, "asymmetry": 0.45, "Vzz_axis": "at 15° to its shortest bond (to P)", "isotope": "17O", "quadrupole_coupling_size_MHz": 7.28, "highest_NQR_line_MHz": 2.1}, "O2": {"Vzz_1e21_V_per_m2": 7.75, "asymmetry": 0.19, "Vzz_axis": "towards a neighbouring P", "isotope": "17O", "quadrupole_coupling_size_MHz": 4.8, "highest_NQR_line_MHz": 1.43}, "O3": {"Vzz_1e21_V_per_m2": 10.2, "asymmetry": 0.5, "Vzz_axis": "at 17° to its shortest bond (to P)", "isotope": "17O", "quadrupole_coupling_size_MHz": 6.32, "highest_NQR_line_MHz": 1.82}}}, "structure": {"cell": {"a": 8.071, "b": 5.261, "c": 7.534, "beta": 93.47}, "sites": [["Eu", "2a", 0, 0, 0], ["Sn", "2c", 0, 0, 0.5], ["P", "4i", 0.3686, 0, 0.7193], ["O", "4i", 0.2458, 0, 0.5565], ["O", "4i", 0.2992, 0, 0.9003], ["O", "8j", 0.0203, 0.259, 0.2966]], "relaxed_in": "r²SCAN", "starting_structure": "a calculated one, made by putting other elements into a structure from the Materials Project or the Crystallography Open Database and relaxing it with the learned potential PET-OMat"}, "ground_state": {"method": "r²SCAN", "program": "dft", "energy_above_hull_meV_per_atom": 16, "magnetic_order": "ferromagnetic", "kind_of_order_is_decided_in_this_method": false}, "notes_on_the_results": {"notes": ["By Löwdin's projections, O1's p orbital along the axis of Vzz holds 1.51 electrons, and the two across it 1.81 each on average; O2's p orbital along the axis of Vzz holds 1.56 electrons, and the two across it 1.75 each on average; O3's p orbital along the axis of Vzz holds 1.52 electrons, and the two across it 1.79 each on average. These counts move charge from anions to cations, so they compare only between sites with like neighbours, and to about 0.03 electron. In our tests such counts followed large changes of a gradient, but not always those of about 10%.", "At Eu, Sn and P, a coarser mesh of k-points may change the gradient by up to a quarter, or by 0.04 × 10²¹ V/m² where it is small.", "The remaining notes are on the crystal's structure and ground state.", "Another structure of this formula, one built by analogy with a form of SrSnP₂O₈, in space group C2/c, lies 6 meV per atom below the crystal.", "Going by its formulas, the lowest mixture of competing phases holds more trivalent Eu than the crystal does. r²SCAN binds that ion too weakly, and so puts the crystal too low against that mixture.", "The magnetic order is undecided, since the lowest states are too close to rank with confidence.", "r²SCAN puts europium's filled 4f states too high, which often closes a gap, and then makes its magnetic order unreliable. In that functional the crystal's electrons nearly fill whole bands, so the real one may well be a semiconductor.", "Spin–orbit coupling takes the ground state's density of states at the Fermi level from 0.10 to 0.00 per eV per atom."]}, "run_times": {"this_property": ["r²SCAN single point with electric field gradients, 2 runs (12 atoms, spin-polarised): 57 s (576 k-points) and 2.1 min (1,183 k-points) on 16 vCPUs (Intel Xeon).", "r²SCAN single point (12 atoms, 576 k-points, spin-polarised): 92 s on 16 vCPUs (Intel Xeon).", "Together these used 74 vCPU-minutes."]}}